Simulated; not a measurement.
{"formula": "AlAs", "space_group": "F-43m", "property": "a dopant's or impurity's charge states, levels and formation energy", "of": {"defect": "Sc on Al's site"}, "series": ["Guests on Al's site in AlAs (F-43m)", "Sc on Al's site in different crystals"], "results": {"r²SCAN": {"method": {"name": "r²SCAN supercell at one k-point, searched from several starting structures in PBEsol, corrected for its size, and set against HSE06's band edges, with the energies of the states that are stable or nearly so from a larger supercell of 128 atoms", "program": "VASP 6.6.1 for the supercells and the alignment of the band edges, and our DFT code for the host's permittivities, gap in HSE06 and competing phases, with our own scripts for the search, the relaxations and the size correction", "known_error": "As it's run here, against 16 measured levels of s and p elements on a site (12 in Si or Ge), this method was 0.09 eV off on average, or 7% of the gap (34% at worst), where guessing mid-gap is 31% off. That passed our mark. It gave no value for 2 more. The tests of the method as it's run here weren't blind: the calculation, and our rules for which values count, were refined after results on those cases had been seen, though nothing was fitted to them. Formation energies were checked only for 8 interstitial 3d metals in Si, and were 0.43 eV (16%) from measured ones on average, and mostly too low.", "formation_energies": "They are VASP's, all lowered by 0.02 eV, which is our DFT code's difference from it on single points at a charge of 0, each with its own elements. That is because VASP's PAW files here are lighter."}, "values": {"host_band_gap_in_HSE06_eV": 2.09, "stable_charges": [0], "transition_levels": [], "formation_energy_with_fermi_level_at_valence_band_top_eV": {"0": 1.48, "-1": 4.06}, "formation_energy_with_fermi_level_in_mid_gap_eV": 1.48, "growth_for_these_energies": {"favours_the_defect": "most", "chemical_potentials_from_elements_at_0_K_eV": {"Sc": -3.19, "Al": -1.25}, "in_equilibrium_with": ["solid ScAs from the Materials Project"]}}, "bader_charges": {"method": "Bader's partition of r²SCAN's density in our DFT code, on VASP's structures and spins, in units of e. They are usually much smaller than formal charges.", "by_the_cell's_charge": {"0": {"guest": 1.68, "atom_that_it_replaces": 2.11, "nearest_neighbours": [{"element": "As", "count": 4, "mean_charge": -2.02, "in_the_perfect_crystal": -2.11}]}}}, "second_code": {"method": "Our DFT code repeated the stable states in r²SCAN as single points on VASP's structures and spins, with its own PAW files and its own energies of the elements. It then searched each for a lower electronic state, with the spin free and the atoms held. The structures, the band edges, any change in a larger supercell and any hydrogen-like estimate are taken from the first calculation, so those aren't checked.", "formation_energy_from_the_elements_in_mid_gap": {"VASP_eV": -0.45, "dft_eV": -0.47, "difference_as_percent": -3.8}, "search_by_charge": {"0": "It found no state more than 0.05 eV lower."}}}, "HSE06": {"method": {"name": "HSE06 supercell at one k-point, with the atoms relaxed from where r²SCAN left them after a search in PBEsol, and corrected for its size, with r²SCAN's changes of energy in a larger supercell of 128 atoms", "program": "Our DFT code, after the semilocal runs in VASP 6.6.1, with our own scripts for the search, the relaxations and the size correction", "known_error": "As it's run here, against 18 measured levels of s and p elements on a site (13 in Si or Ge), this method was 0.08 eV off on average, or 9% of the gap (36% at worst), and mostly too high, where guessing mid-gap is 32% off. That passed our mark. The tests of the method as it's run here weren't blind: the calculation, and our rules for which values count, were refined after results on those cases had been seen, though nothing was fitted to them."}, "values": {"host_band_gap_eV": 2.09, "stable_charges": [0], "transition_levels": []}}, "DD-RSH-CAM": {"method": {"name": "DD-RSH-CAM supercell at one k-point, with the atoms relaxed from where r²SCAN left them after a search in PBEsol, and corrected for its size, with r²SCAN's changes of energy in a larger supercell of 128 atoms", "program": "Our DFT code, after the semilocal runs in VASP 6.6.1, with our own scripts for the search, the relaxations and the size correction", "known_error": "As it's run here, against 16 measured levels of s and p elements on a site (13 in Si or Ge), this method was 0.10 eV off on average, or 10% of the gap (42% at worst), and mostly too high, where guessing mid-gap is 31% off. That passed our mark. It gave no value for 2 more. The tests of the method as it's run here weren't blind: the calculation, and our rules for which values count, were refined after results on those cases had been seen, though nothing was fitted to them."}, "values": {"host_band_gap_eV": 2.23, "stable_charges": [0], "transition_levels": []}}}, "agreement": "The functionals r²SCAN, HSE06 and DD-RSH-CAM agree that this defect stays neutral, with no donor or acceptor level. These results aren't independent: the hybrids start from r²SCAN's structures and spins, or from each other's, and try no other charge, and r²SCAN takes HSE06's band edges.", "formation_energy_from_the_elements_in_mid_gap": {"about": "The guest comes from its element at 0 K, and any atom that it replaces returns to its own, so no compound limits their chemical potentials. The Fermi level is in the middle of HSE06's gap, and each method has its own lowest charge there. The elements have r²SCAN's structures and magnetic orders in each method, but for weak moments and moves worth under 0.05 eV, and any change that r²SCAN found in a larger supercell is added in each. Unless it's noted otherwise, the r²SCAN and rev-vdW-DF2 values are VASP's, shifted by our DFT code's difference from it on single points in r²SCAN. The HSE06 value comes from the same code and supercells as its levels, with no dispersion forces. The rev-vdW-DF2 value comes from single points in VASP on r²SCAN's structures and spins, at each charge within 0.5 eV of the lowest in r²SCAN. HSE06's and rev-vdW-DF2's formation energies haven't been checked against measurements. HSE06's value rests on elemental Sc, and a hybrid is poorly suited to a metal with partly filled d bands.", "r²SCAN": {"program": "VASP, shifted towards our DFT code", "charge": 0, "energy_eV": -0.47}, "HSE06": {"program": "our DFT code", "charge": 0, "energy_eV": -0.43, "by_charge_with_fermi_level_at_valence_band_top_eV": {"0": -0.43}}, "rev-vdW-DF2": {"program": "VASP, shifted towards our DFT code", "charge": 0, "energy_eV": -0.2}, "agreement": {"on_the_sign": "they agree", "spread_eV": 0.27, "spread_as_percent_of_the_mean_size": 74}}, "explaining_quantities": {"about": "These are for the first supercell, and the charges that came out stable, except those whose energy is only an estimate. Each functional relaxes from the last one's structure, and stops once it's predicted to gain under 8 meV more (16 in r²SCAN, after its first step), so distances may be a few hundredths of an Å off its own minimum, or still the last one's. One k-point can split bonds that should be equal, by as much as 6% for a soft centre in a narrow gap, and so a splitting of that size doesn't show a real distortion. A guest's move off its site may be false too. Orbitals are Kohn–Sham ones at the supercell's one k-point, which misses the band edges, and count from that functional's own valence-band top with no correction for the cell's charge, so they aren't transition levels. The nearest atoms needn't all be bonded.", "host_band_edges_on_r²SCAN's_structure_with_the_mean_potentials_aligned": {"r²SCAN": {"valence_band_top_eV": 0.0, "conduction_band_bottom_eV": 1.81}, "HSE06": {"valence_band_top_eV": -0.24, "conduction_band_bottom_eV": 1.85}}, "host_static_permittivity_in_r²SCAN_principal_values": [10.2, 10.2, 10.2], "r²SCAN": {"moments_and_shares": "within VASP's atomic spheres", "nearest_atoms_of_the_replaced_atom_Å": {"As": [2.46, 2.46, 2.46, 2.46]}, "by_charge": {"0": {"nearest_atoms_Å": {"As": [2.58, 2.58, 2.6, 2.61]}, "guest_off_its_site_Å": 0.09, "largest_move_of_a_host_atom_Å": 0.18, "the_cell's_moment_μB": 0, "highest_filled_orbital": {"eV": -0.13, "percent_on_the_guest": 6}, "lowest_empty_orbital": {"eV": 2.2, "percent_on_the_guest": 48}}}}, "HSE06": {"moments_and_shares": "Hirshfeld's and Voronoi's, in our DFT code", "nearest_atoms_of_the_replaced_atom_Å": {"As": [2.46, 2.46, 2.46, 2.46]}, "by_charge": {"0": {"no_atom_moved_in_this_functional": true, "nearest_atoms_Å": {"As": [2.58, 2.58, 2.6, 2.61]}, "guest_off_its_site_Å": 0.09, "largest_move_of_a_host_atom_Å": 0.18, "the_cell's_moment_μB": 0, "highest_filled_orbital": {"eV": -0.18, "percent_on_the_guest": 3}, "lowest_empty_orbital": {"eV": 2.54, "percent_on_the_guest": 15}}}}, "DD-RSH-CAM": {"moments_and_shares": "Hirshfeld's and Voronoi's, in our DFT code", "nearest_atoms_of_the_replaced_atom_Å": {"As": [2.46, 2.46, 2.46, 2.46]}, "by_charge": {"0": {"no_atom_moved_in_this_functional": true, "nearest_atoms_Å": {"As": [2.58, 2.58, 2.6, 2.61]}, "guest_off_its_site_Å": 0.09, "largest_move_of_a_host_atom_Å": 0.18, "the_cell's_moment_μB": 0, "highest_filled_orbital": {"eV": -0.18, "percent_on_the_guest": 3}, "lowest_empty_orbital": {"eV": 2.69, "percent_on_the_guest": 12}}}}}, "structure": {"host": {"relaxed_in": "r²SCAN", "relaxed_by": "our DFT code", "cell": {"a": 5.679}, "sites": [["Al", "4a", 0, 0, 0], ["As", "4c", 0.25, 0.25, 0.25]], "starting_structure": "a measured one from the Crystallography Open Database"}, "defect_in_r²SCAN": {"supercell_vectors_Å": [[-8.518, 0.0, 8.518], [0.0, 8.518, 8.518], [-8.518, 8.518, 0.0]], "the_16_nearest_atoms_from_the_guest_by_charge_Å": {"0": [["As", -1.54, -1.43, 1.51], ["As", 1.51, -1.42, -1.53], ["As", 1.47, 1.58, 1.46], ["As", -1.48, 1.57, -1.48], ["Al", -0.02, -2.78, 2.86], ["Al", 2.86, -2.78, -0.01], ["Al", -0.01, -2.78, -2.88], ["Al", -2.88, -2.78, -0.01], ["Al", 2.84, 0.1, 2.84], ["Al", -2.86, 0.1, -2.86], ["Al", -2.88, 0.1, 2.85], ["Al", 2.85, 0.1, -2.88], ["Al", -0.01, 2.94, 2.83], ["Al", 2.84, 2.94, -0.02], ["Al", -2.85, 2.94, -0.01], ["Al", -0.01, 2.93, -2.85]]}}}, "notes": {"on all the methods": ["Charges from +2 to −2 were calculated, in a supercell of 54 atoms whose images lie 12.0 Å apart. There, at one mean-value k-point, away from Γ, VASP relaxed 23 defect structures with PBEsol, and then, with r²SCAN, the best at each charge that the defect held. A relaxation stops, often at its first step in the second functional, once it is predicted to gain under 4 meV more in the first or 8 meV in the second (16 after its first step), and that gain is counted. One that runs out of steps may have up to 50 meV left. The size correction (after Kumagai and Oba) uses a static permittivity of 10.3. Of the structures in PBEsol, 8 began from random distortions, at charges of 0 and −1. Where PBEsol left other forms near the best there, the lowest few were relaxed in r²SCAN too. That stage found no clearly lower state that is counted.", "At a charge of 0, it has 4 As at 2.58 to 2.61 Å, where Al had 4 As at 2.46 Å.", "An electron that might trap itself beside it wasn't sought.", "Only the nearest neighbours are listed, so longer bonds may be left out.", "Every value leaves out spin–orbit coupling, which in r²SCAN narrows the host's gap by 0.09 eV (5%).", "The host was relaxed with its symmetry kept. On a coarser k-mesh that both codes took, VASP's gap with the supercell's PAW files differs from our DFT code's in HSE06 by +0.011 eV (+0.5%), and in DD-RSH-CAM by +0.055 eV (+2.5%). The conduction-band bottom is set by our DFT code's gap, so depths below it from VASP's cells would change by as much against VASP's own.", "DD-RSH-CAM's share of exact exchange comes from the electronic permittivity in r²SCAN, and wasn't made self-consistent. Fitted to the screening in the random-phase approximation on r²SCAN's bands, its inverse range is 1.19 Å⁻¹.", "The search can still miss a lower structure. In 91 settled defects of a random sample, twelve further random starting structures at each charge that they held lowered the least energy at some Fermi level by over 0.1 eV in 11, in r²SCAN's first supercell. The median of those falls was 0.4 eV (17% of the gap), and the largest 1.9 eV. Counting unstable charges too, 27 of 424 states fell by over 0.1 eV. This record's values include no such further random structures.", "To scale any error here, 0.1 eV is 4.8% of this crystal's gap in HSE06. The tests and other runs of ours that the methods' notes cite mostly used earlier builds of the programs."], "on r²SCAN": ["Aligned by the mean electrostatic potential, HSE06's valence-band top lies 0.24 eV below r²SCAN's, and its conduction-band bottom 0.05 eV above r²SCAN's, whose gap is 1.81 eV with the supercell's settings. Unless it is said below, a deep level stays put while those edges move, so its depth changes by that edge's shift.", "With r²SCAN, VASP also relaxed the states that are stable or nearly so in a larger supercell, of 128 atoms whose images lie 16.1 Å apart, and corrected them likewise. That changed their energies by −0.02 eV at 0. The results include those changes, while the structures are the first cell's. Any other charge takes the change of the nearest one that was repeated. Counting from the valence-band top, the first cell alone gave no level in the gap.", "The defect is neutral at every Fermi level, with no level in the gap. No negative state was found to be stable in the gap (though the crossing (0/−1) lies only 0.49 eV inside the conduction band).", "Where Sc has a partly filled d or f shell, its levels are less sure, since r²SCAN misplaces such a shell.", "With the Fermi level at the valence-band top, the formation energy is 6.99 eV at a charge of −2. By these runs that charge is never stable, and in a larger cell the defect may not keep it.", "At a charge of −1, where it isn't stable, the last carriers may be the band's own, which only so small a cell holds near the defect.", "The chemical potentials rest on energies at 0 K in r²SCAN, by our DFT code, of the elements, the host and any competing phases, each relaxed within its symmetry and searched for lower magnetic states in small cells. Those phases were picked from lists of known and predicted crystals by earlier calculations and learned potentials' estimates, so one may have been missed. Unmeasured cells that seem to be only the host with a little of the guest weren't counted.", "The formation energy depends only on the difference between the two chemical potentials, and other pairs may give the same."], "on HSE06": ["Our DFT code then relaxed the perfect cell and three of the defect's structures in HSE06, on the same lattice. The perfect cell's atoms hardly moved. The valence-band top is the perfect cell's highest level, moved by HSE06's step from its k-point to the true top, and the gap of 2.1 eV is HSE06's by our DFT code.", "At each structure's end our DFT code searched for a lower electronic state, with the net spin free. The atoms were held in that search, so it can miss a state that is lower only once they have moved. For the states that count it found none more than 0.03 eV lower.", "With r²SCAN, VASP also relaxed the states that are stable or nearly so in a larger supercell, of 128 atoms whose images lie 16.1 Å apart, and corrected them likewise. That changed their energies by −0.02 eV at 0. HSE06 wasn't run in that cell, and its energies at those charges are given the same changes. Any other charge takes the change of the nearest one that was repeated.", "The defect is neutral at every Fermi level, with no level found in the gap. No positive state was found to be stable in the gap. No negative state was found to be stable in the gap (though the crossing (0/−1) lies only 0.43 eV inside the conduction band).", "Counting from the valence-band top, the study from r²SCAN's energies, in the same gap, has no level in the gap.", "The defect's own relaxation in HSE06 gained 0.00 eV at 0, 0.00 eV at −1 and 0.00 eV at −2.", "Where Sc has a partly filled d or f shell, its levels are less sure, since its starting structures and spins come from semilocal functionals, and a hybrid too can misplace such a shell."], "on DD-RSH-CAM": ["Our DFT code then relaxed the perfect cell and three of the defect's structures in DD-RSH-CAM, on the same lattice. The perfect cell's atoms hardly moved. The valence-band top is the perfect cell's highest level, moved by DD-RSH-CAM's step from its k-point to the true top, and the gap of 2.2 eV is DD-RSH-CAM's by our DFT code. DD-RSH-CAM's share of exact exchange falls from 100% at short range to 12% at long range, which is the inverse of the crystal's electronic permittivity, and is half way between at 0.4 Å.", "At each structure's end our DFT code searched for a lower electronic state, with the net spin free. The atoms were held in that search, so it can miss a state that is lower only once they have moved. For the states that count it found none more than 0.03 eV lower.", "With r²SCAN, VASP also relaxed the states that are stable or nearly so in a larger supercell, of 128 atoms whose images lie 16.1 Å apart, and corrected them likewise. That changed their energies by −0.02 eV at 0. DD-RSH-CAM wasn't run in that cell, and its energies at those charges are given the same changes. Any other charge takes the change of the nearest one that was repeated.", "The defect is neutral at every Fermi level, with no level found in the gap. No positive state was found to be stable in the gap. No negative state was found to be stable in the gap (though the crossing (0/−1) lies only 0.34 eV inside the conduction band).", "Counting from the valence-band top, the study from r²SCAN's energies, in HSE06's gap of 2.1 eV, has no level in the gap.", "The defect's own relaxation in DD-RSH-CAM gained 0.00 eV at 0, 0.00 eV at −1 and 0.00 eV at −2.", "Where Sc has a partly filled d or f shell, its levels are less sure, since its starting structures and spins come from semilocal functionals, and a hybrid too can misplace such a shell."]}, "run_times": ["HSE06 single point, with a search for lower states, in our DFT code (54 atoms): 133 s on 8 vCPUs (AMD EPYC).", "HSE06 relaxation, with a search for lower states, in our DFT code, 4 runs (54 atoms): 56 to 243 s each on 8 vCPUs (AMD EPYC).", "HSE06 band edges of the host in our DFT code (2 atoms): 4 s on 16 vCPUs (AMD EPYC).", "DD-RSH-CAM single point, with a search for lower states, in our DFT code (54 atoms): 137 s on 8 vCPUs (AMD EPYC).", "DD-RSH-CAM relaxation, with a search for lower states, in our DFT code, 4 runs (54 atoms): 70 to 443 s each on 8 vCPUs (AMD EPYC).", "DD-RSH-CAM band edges of the host in our DFT code (2 atoms): 8 s on 16 vCPUs (AMD EPYC).", "HSE06 single point of a reference in our DFT code, 2 runs (1 to 2 atoms): 11 to 18 s each on 8 vCPUs (AMD EPYC).", "r²SCAN single point, with a search for lower states, in our DFT code, 2 runs (54 atoms): 31 to 111 s each on 8 vCPUs (AMD EPYC, Intel Xeon).", "r²SCAN single point of a reference in our DFT code, 2 runs (1 to 2 atoms): 2 to 13 s each on 8 vCPUs (AMD EPYC)."]}